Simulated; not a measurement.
{"formula": "LaPd8Al4", "space_group": "I4/mmm", "property": "orbital make-up of the electronic states", "method": {"name": "r²SCAN, with Löwdin's projections of the states", "program": "our DFT code", "known_error": "In our tests on 61 crystals, our DFT code and VASP agreed within 0.05 eV on a centre and 1 point on a share nine times in ten, but another choice of orbitals often changes a share by 10 to 60% of itself, and typically moves a centre by 0.1 eV, or by 0.3 for an early metal's d and 0.7 for a metal's p."}, "notes": ["Our DFT code projects the states on free atoms' orbitals, made orthogonal by Löwdin's method, and our own script averages over energy, so counts and shares are approximate.", "A shell's centre is the mean energy of the middle 80% of its filled states, over all its element's atoms, and its marks are the means around their 10% and 90% points. Its count includes its share of the bonds, so a formally empty shell has one too.", "Energies are from the Fermi level, and states are counted down to −12 eV, or −17 for La 5d and Al 3p. A shell may have gaps between its marks, so its centre is a mean and needn't be a level. Weight in a distant band can pull a mark far out, and the centre too.", "Densities of states are of both spins, and are converged to about 5%, except beside narrow peaks and in dips. Those at the Fermi level are averaged over about 0.1 eV, so beside a steep edge they take in its tail.", "The rest of the states lies in shells that aren't named, such as most elements' outer s, or in no orbital, as between the atoms. Most metals' empty p shells aren't projected on, so their neighbours' counts and shares take in part of that weight.", "The d shell of La is wide enough to take in part of the neighbours' states, so its weight in the filled states and at the Fermi level can be too high.", "The f shell of La is empty in the free atom, so its count is mixed in from other states, and its weight in the filled states and at the Fermi level depends much on the projection."], "structure": {"cell": {"a": 8.805, "c": 5.385}, "sites": [["La", "2a", 0, 0, 0], ["Pd", "8i", 0.3383, 0, 0], ["Pd", "8j", 0.2736, 0.5, 0], ["Al", "8f", 0.25, 0.25, 0.25]], "relaxed_in": "r²SCAN", "starting_structure": "a calculated one from the Alexandria database"}, "values": {"filled_shells": {"La 5d": {"electrons_per_atom": 2.1, "centre_eV": -3.11, "lower_mark_eV": -6.3, "upper_mark_eV": -0.6}, "La 4f": {"electrons_per_atom": 0.2, "centre_eV": -2.4, "lower_mark_eV": -4.6, "upper_mark_eV": -0.4}, "Pd 4d": {"electrons_per_atom": 9.3, "centre_eV": -3.26, "lower_mark_eV": -4.9, "upper_mark_eV": -1.6}, "Al 3p": {"electrons_per_atom": 2.1, "centre_eV": -3.79, "lower_mark_eV": -7.1, "upper_mark_eV": -0.6}}, "states_at_the_fermi_level_per_eV_per_atom": 0.44, "mean_states_per_eV_per_atom_in_ranges_from_the_fermi_level": {"−1.5 to 0 eV": 0.48, "−0.3 to 0 eV": 0.36, "0 to 0.3 eV": 0.39, "0 to 1.5 eV": 0.4}, "shares_at_the_fermi_level_percent": {"Pd 4d": 38, "Al 3p": 33, "La 5d": 12, "La 4f": 1, "the rest": 16}, "states_at_the_fermi_level_per_eV_per_atom_of_its_element": {"La 5d": 0.67, "La 4f": 0.062, "Pd 4d": 0.27, "Al 3p": 0.48}}, "ground_state": {"method": "r²SCAN", "program": "our DFT code", "energy_above_hull_meV_per_atom": 62, "magnetic_order": "none"}, "notes_on_the_results": {"notes": ["Within 1.5 eV of the Fermi level the density of states, per eV and atom and averaged over about 0.1 eV, is highest (0.89) at −1.40 eV. Within 1.5 eV of the Fermi level it is lowest (0.28) at +0.35 eV."]}, "run_times": {"this_property": ["Our DFT code, r²SCAN single point with density of states (13 atoms, 8×8×8 k-mesh, 14×14×14 k-mesh for the density of states): 68 s on 16 vCPUs (Intel Xeon)."]}}